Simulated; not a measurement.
{"material": "amorphous Sc₀.₈Si₀.₂O₁.₆ on GaN", "family": "amorphous insulators on GaN and silicon carbide", "design": {"channel": "GaN", "host": "Sc", "guest": "Si", "share": 0.2, "nitrogen": 0}, "what": "one periodic stack of amorphous Sc₀.₈Si₀.₂O₁.₆ and GaN(0001), with two interfaces", "formula": "Ga120Sc36H18N120O81Si9", "method": "Quenched from the melt with the learned potential PET-MAD, and partly relaxed in r²SCAN with the channel's inner planes held. The barriers use this stack's line-up, HSE06 edges for the channel, and dielectric-dependent PBE0 edges for the vibrating glass. The channel is two mirrored halves, whose backs are capped with hydrogen and face each other across a gap.", "check_against_measurements": {"summary": "Barriers for holes were compared with 18 photoemission values from three groups, mostly of simple oxides on GaN. A change of insulator within one group's values was 0.63 eV off, against 1.03 eV for predicting no change, but among the metal oxides alone it was hardly better than predicting no change. Barriers for electrons failed the same check (1.6 eV off, no better than no change), and oxynitrides, the interface's own dipole and the other properties are unchecked.", "properties": {"barrier for holes": {"bar": "missed, with an error in a change of 0.63 eV, where 0.5 was allowed and predicting no change gives 1.03", "least_change_taken_as_resolved": "0.65 eV"}}, "failed": {"barrier for electrons": "an error in a change of 1.63 eV, against a bar of 0.50 and 1.60 for predicting no change"}}, "known_limit": "Against 12 measured cases on GaN and SiC, ten of this method's conduction edges were within about 0.8 eV, as often high as low. MgO's was about 3 eV too low, and that of an oxide of Al and Ti 1.5 eV too high. So a change in the barrier for electrons between insulators was no better than predicting none.", "caveats": ["By our own rule, a cell is partly crystallised if its cations' strongest Bragg peak is over half a perfect crystal's. Glassy ones have 0.15 to 0.4 of it, and some lie between.", "The hybrid's gaps of these glasses can miss those of real films by about 2 eV either way. Silica's is 9.9 eV against a measured 8.9 (Afanas'ev and Stesmans, 2000), and MgO's barriers on GaN are 2.3 eV for holes and 0.1 for electrons, against a measured 1.2 and 2.8 (Supardan and colleagues, 2019)."], "quench_ps": 13.8, "partly_crystallised": false, "strongest_bragg_peak_of_the_cations": 0.255, "barriers_ev": {"electrons": 2.029, "holes": 1.303}, "r2scan_gap_at_one_k_point_ev": 2.323, "largest_force_left_ev_angstrom": 0.052, "structure_from_learned_potential": {"lattice_angstrom": [[9.567, 5.524, 0.0], [-9.567, 5.524, 0.0], [0.0, 0.0, 46.761]], "sites_fractional": [["Ga", 0.997, 0.4995, 0.6008], ["Ga", 0.1617, 0.8302, 0.5996], ["Ga", 1.0, 0.0014, 0.5985], ["Ga", 0.1665, 0.3344, 0.5996], ["Ga", 0.3297, 0.6655, 0.598], ["Ga", 0.332, 0.1677, 0.5997], ["Ga", 0.5003, 0.5024, 0.6022], ["Ga", 0.6592, 0.8342, 0.5992], ["Ga", 0.4968, 0.0002, 0.5989], ["Ga", 0.6647, 0.333, 0.6012], ["Ga", 0.8334, 0.6687, 0.6021], ["Ga", 0.8315, 0.1668, 0.6005], ["N", 0.1624, 0.6643, 0.5859], ["N", 0.3296, 0.9992, 0.5864], ["N", 0.1674, 0.1692, 0.5854], ["N", 0.335, 0.5015, 0.5861], ["N", 0.4954, 0.8339, 0.585], ["N", 0.5, 0.3357, 0.587], ["N", 0.6662, 0.6692, 0.5876], ["N", 0.8292, 0.9987, 0.5868], ["N", 0.6649, 0.166, 0.5864], ["N", 0.8308, 0.5009, 0.5873], ["N", 0.9961, 0.8324, 0.5858], ["N", 0.9986, 0.3339, 0.5865], ["Ga", 0.1657, 0.6661, 0.5444], ["Ga", 0.3327, 0.9998, 0.5445], ["Ga", 0.1673, 0.1674, 0.5442], ["Ga", 0.3343, 0.5, 0.5446], ["Ga", 0.4997, 0.8336, 0.5438], ["Ga", 0.5004, 0.334, 0.5451], ["Ga", 0.6667, 0.6665, 0.5453], ["Ga", 0.8328, 0.0, 0.5446], ["Ga", 0.6669, 0.167, 0.5447], ["Ga", 0.833, 0.5004, 0.5453], ["Ga", 0.999, 0.8326, 0.5445], ["Ga", 0.0001, 0.3337, 0.5448], ["N", 0.0, 0.5, 0.5308], ["N", 0.1667, 0.8333, 0.5308], ["N", 0.0, 0.0, 0.5308], ["N", 0.1667, 0.3333, 0.5308], ["N", 0.3333, 0.6667, 0.5308], ["N", 0.3333, 0.1667, 0.5308], ["N", 0.5, 0.5, 0.5308], ["N", 0.6667, 0.8333, 0.5308], ["N", 0.5, 0.0, 0.5308], ["N", 0.6667, 0.3333, 0.5308], ["N", 0.8333, 0.6667, 0.5308], ["N", 0.8333, 0.1667, 0.5308], ["Ga", 0.0, 0.5, 0.4889], ["Ga", 0.1667, 0.8333, 0.4889], ["Ga", 0.0, 0.0, 0.4889], ["Ga", 0.1667, 0.3333, 0.4889], ["Ga", 0.3333, 0.6667, 0.4889], ["Ga", 0.3333, 0.1667, 0.4889], ["Ga", 0.5, 0.5, 0.4889], ["Ga", 0.6667, 0.8333, 0.4889], ["Ga", 0.5, 0.0, 0.4889], ["Ga", 0.6667, 0.3333, 0.4889], ["Ga", 0.8333, 0.6667, 0.4889], ["Ga", 0.8333, 0.1667, 0.4889], ["N", 0.1667, 0.6667, 0.4752], ["N", 0.3333, 1.0, 0.4752], ["N", 0.1667, 0.1667, 0.4752], ["N", 0.3333, 0.5, 0.4752], ["N", 0.5, 0.8333, 0.4752], ["N", 0.5, 0.3333, 0.4752], ["N", 0.6667, 0.6667, 0.4752], ["N", 0.8333, 1.0, 0.4752], ["N", 0.6667, 0.1667, 0.4752], ["N", 0.8333, 0.5, 0.4752], ["N", 0.0, 0.8333, 0.4752], ["N", 1.0, 0.3333, 0.4752], ["Ga", 0.1667, 0.6667, 0.4334], ["Ga", 0.3333, 1.0, 0.4334], ["Ga", 0.1667, 0.1667, 0.4334], ["Ga", 0.3333, 0.5, 0.4334], ["Ga", 0.5, 0.8333, 0.4334], ["Ga", 0.5, 0.3333, 0.4334], ["Ga", 0.6667, 0.6667, 0.4334], ["Ga", 0.8333, 1.0, 0.4334], ["Ga", 0.6667, 0.1667, 0.4334], ["Ga", 0.8333, 0.5, 0.4334], ["Ga", 0.0, 0.8333, 0.4334], ["Ga", 1.0, 0.3333, 0.4334], ["N", 0.0, 0.5, 0.4197], ["N", 0.1667, 0.8333, 0.4197], ["N", 0.0, 0.0, 0.4197], ["N", 0.1667, 0.3333, 0.4197], ["N", 0.3333, 0.6667, 0.4197], ["N", 0.3333, 0.1667, 0.4197], ["N", 0.5, 0.5, 0.4197], ["N", 0.6667, 0.8333, 0.4197], ["N", 0.5, 0.0, 0.4197], ["N", 0.6667, 0.3333, 0.4197], ["N", 0.8333, 0.6667, 0.4197], ["N", 0.8333, 0.1667, 0.4197], ["Ga", 0.0, 0.5, 0.3779], ["Ga", 0.1667, 0.8333, 0.3779], ["Ga", 0.0, 0.0, 0.3779], ["Ga", 0.1667, 0.3333, 0.3779], ["Ga", 0.3333, 0.6667, 0.3779], ["Ga", 0.3333, 0.1667, 0.3779], ["Ga", 0.5, 0.5, 0.3779], ["Ga", 0.6667, 0.8333, 0.3779], ["Ga", 0.5, 0.0, 0.3779], ["Ga", 0.6667, 0.3333, 0.3779], ["Ga", 0.8333, 0.6667, 0.3779], ["Ga", 0.8333, 0.1667, 0.3779], ["N", 0.1667, 0.6667, 0.3642], ["N", 0.3333, 1.0, 0.3642], ["N", 0.1667, 0.1667, 0.3642], ["N", 0.3333, 0.5, 0.3642], ["N", 0.5, 0.8333, 0.3642], ["N", 0.5, 0.3333, 0.3642], ["N", 0.6667, 0.6667, 0.3642], ["N", 0.8333, 1.0, 0.3642], ["N", 0.6667, 0.1667, 0.3642], ["N", 0.8333, 0.5, 0.3642], ["N", 0.0, 0.8333, 0.3642], ["N", 1.0, 0.3333, 0.3642], ["H", 0.3333, 1.0, 0.3424], ["H", 0.1667, 0.1667, 0.3424], ["H", 0.3333, 0.5, 0.3424], ["H", 0.5, 0.8333, 0.3424], ["H", 0.6667, 0.6667, 0.3424], ["H", 0.6667, 0.1667, 0.3424], ["H", 0.8333, 0.5, 0.3424], ["H", 0.0, 0.8333, 0.3424], ["H", 1.0, 0.3333, 0.3424], ["Ga", 0.9994, 0.4988, 0.0016], ["Ga", 0.169, 0.8437, 0.9988], ["Ga", 0.9963, 0.9962, 0.9988], ["Ga", 0.1715, 0.3345, 0.001], ["Ga", 0.3274, 0.6708, 1.0], ["Ga", 0.3369, 0.1713, 0.0005], ["Ga", 0.5044, 0.5054, 0.0004], ["Ga", 0.6597, 0.8298, 0.9988], ["Ga", 0.5035, 0.0017, 0.0002], ["Ga", 0.6698, 0.337, 0.0011], ["Ga", 0.8468, 0.6689, 0.0007], ["Ga", 0.8396, 0.1712, 0.0008], ["N", 0.1616, 0.6713, 0.0139], ["N", 0.3392, 0.0054, 0.0134], ["N", 0.1656, 0.165, 0.0133], ["N", 0.3366, 0.5059, 0.0128], ["N", 0.4981, 0.8332, 0.0141], ["N", 0.5026, 0.3386, 0.0139], ["N", 0.6746, 0.6705, 0.0124], ["N", 0.8287, 0.9979, 0.0118], ["N", 0.6708, 0.1692, 0.0135], ["N", 0.8342, 0.4976, 0.0151], ["N", 0.0049, 0.8399, 0.0151], ["N", 0.0046, 0.3345, 0.0149], ["Ga", 0.1658, 0.6679, 0.0554], ["Ga", 0.3337, 0.0001, 0.0553], ["Ga", 0.166, 0.1655, 0.0552], ["Ga", 0.3338, 0.501, 0.0553], ["Ga", 0.4999, 0.8333, 0.0556], ["Ga", 0.5004, 0.334, 0.0557], ["Ga", 0.6683, 0.6676, 0.055], ["Ga", 0.8328, 0.9993, 0.0548], ["Ga", 0.6673, 0.1669, 0.0555], ["Ga", 0.8337, 0.4997, 0.0562], ["Ga", 0.0013, 0.8345, 0.0558], ["Ga", 0.0007, 0.3335, 0.0561], ["N", 0.0, 0.5, 0.0692], ["N", 0.1667, 0.8333, 0.0692], ["N", 0.0, 0.0, 0.0692], ["N", 0.1667, 0.3333, 0.0692], ["N", 0.3333, 0.6667, 0.0692], ["N", 0.3333, 0.1667, 0.0692], ["N", 0.5, 0.5, 0.0692], ["N", 0.6667, 0.8333, 0.0692], ["N", 0.5, 0.0, 0.0692], ["N", 0.6667, 0.3333, 0.0692], ["N", 0.8333, 0.6667, 0.0692], ["N", 0.8333, 0.1667, 0.0692], ["Ga", 0.0, 0.5, 0.1111], ["Ga", 0.1667, 0.8333, 0.1111], ["Ga", 0.0, 0.0, 0.1111], ["Ga", 0.1667, 0.3333, 0.1111], ["Ga", 0.3333, 0.6667, 0.1111], ["Ga", 0.3333, 0.1667, 0.1111], ["Ga", 0.5, 0.5, 0.1111], ["Ga", 0.6667, 0.8333, 0.1111], ["Ga", 0.5, 0.0, 0.1111], ["Ga", 0.6667, 0.3333, 0.1111], ["Ga", 0.8333, 0.6667, 0.1111], ["Ga", 0.8333, 0.1667, 0.1111], ["N", 0.1667, 0.6667, 0.1248], ["N", 0.3333, 1.0, 0.1248], ["N", 0.1667, 0.1667, 0.1248], ["N", 0.3333, 0.5, 0.1248], ["N", 0.5, 0.8333, 0.1248], ["N", 0.5, 0.3333, 0.1248], ["N", 0.6667, 0.6667, 0.1248], ["N", 0.8333, 1.0, 0.1248], ["N", 0.6667, 0.1667, 0.1248], ["N", 0.8333, 0.5, 0.1248], ["N", 0.0, 0.8333, 0.1248], ["N", 1.0, 0.3333, 0.1248], ["Ga", 0.1667, 0.6667, 0.1666], ["Ga", 0.3333, 1.0, 0.1666], ["Ga", 0.1667, 0.1667, 0.1666], ["Ga", 0.3333, 0.5, 0.1666], ["Ga", 0.5, 0.8333, 0.1666], ["Ga", 0.5, 0.3333, 0.1666], ["Ga", 0.6667, 0.6667, 0.1666], ["Ga", 0.8333, 1.0, 0.1666], ["Ga", 0.6667, 0.1667, 0.1666], ["Ga", 0.8333, 0.5, 0.1666], ["Ga", 0.0, 0.8333, 0.1666], ["Ga", 1.0, 0.3333, 0.1666], ["N", 0.0, 0.5, 0.1803], ["N", 0.1667, 0.8333, 0.1803], ["N", 0.0, 0.0, 0.1803], ["N", 0.1667, 0.3333, 0.1803], ["N", 0.3333, 0.6667, 0.1803], ["N", 0.3333, 0.1667, 0.1803], ["N", 0.5, 0.5, 0.1803], ["N", 0.6667, 0.8333, 0.1803], ["N", 0.5, 0.0, 0.1803], ["N", 0.6667, 0.3333, 0.1803], ["N", 0.8333, 0.6667, 0.1803], ["N", 0.8333, 0.1667, 0.1803], ["Ga", 0.0, 0.5, 0.2222], ["Ga", 0.1667, 0.8333, 0.2222], ["Ga", 0.0, 0.0, 0.2222], ["Ga", 0.1667, 0.3333, 0.2222], ["Ga", 0.3333, 0.6667, 0.2222], ["Ga", 0.3333, 0.1667, 0.2222], ["Ga", 0.5, 0.5, 0.2222], ["Ga", 0.6667, 0.8333, 0.2222], ["Ga", 0.5, 0.0, 0.2222], ["Ga", 0.6667, 0.3333, 0.2222], ["Ga", 0.8333, 0.6667, 0.2222], ["Ga", 0.8333, 0.1667, 0.2222], ["N", 0.1667, 0.6667, 0.2359], ["N", 0.3333, 1.0, 0.2359], ["N", 0.1667, 0.1667, 0.2359], ["N", 0.3333, 0.5, 0.2359], ["N", 0.5, 0.8333, 0.2359], ["N", 0.5, 0.3333, 0.2359], ["N", 0.6667, 0.6667, 0.2359], ["N", 0.8333, 1.0, 0.2359], ["N", 0.6667, 0.1667, 0.2359], ["N", 0.8333, 0.5, 0.2359], ["N", 0.0, 0.8333, 0.2359], ["N", 1.0, 0.3333, 0.2359], ["H", 0.3333, 1.0, 0.2577], ["H", 0.1667, 0.1667, 0.2577], ["H", 0.3333, 0.5, 0.2577], ["H", 0.5, 0.8333, 0.2577], ["H", 0.6667, 0.6667, 0.2577], ["H", 0.6667, 0.1667, 0.2577], ["H", 0.8333, 0.5, 0.2577], ["H", 0.0, 0.8333, 0.2577], ["H", 1.0, 0.3333, 0.2577], ["O", 0.5173, 0.1823, 0.9112], ["Sc", 0.0647, 0.6885, 0.8783], ["Si", 0.4694, 0.8268, 0.6512], ["O", 0.0898, 0.5525, 0.7997], ["Sc", 0.8997, 0.7707, 0.9321], ["O", 0.0606, 0.3572, 0.915], ["O", 0.9143, 0.5786, 0.7511], ["O", 0.3829, 0.6418, 0.8021], ["O", 0.6739, 0.9087, 0.7321], ["O", 0.8284, 0.6701, 0.6421], ["O", 0.1734, 0.8567, 0.8223], ["O", 0.4598, 0.3942, 0.9031], ["O", 0.1565, 0.3305, 0.9614], ["Sc", 0.6547, 0.2665, 0.776], ["Sc", 0.2277, 0.4855, 0.8311], ["Si", 0.0075, 0.8063, 0.8229], ["Sc", 0.8318, 0.3233, 0.664], ["O", 0.0574, 0.9179, 0.9074], ["Sc", 0.7811, 0.5998, 0.7847], ["Si", 0.8009, 0.4693, 0.7277], ["O", 0.3924, 0.9399, 0.7922], ["Sc", 0.1659, 0.0421, 0.9397], ["O", 0.8379, 0.2782, 0.7922], ["O", 0.3443, 0.1937, 0.9611], ["O", 0.3308, 0.0157, 0.6865], ["O", 0.6036, 0.6468, 0.7013], ["O", 0.5132, 0.8989, 0.8941], ["Sc", 0.4461, 0.8308, 0.9372], ["O", 0.3691, 0.8067, 0.7421], ["O", 0.9028, 0.1197, 0.7116], ["Sc", 0.8545, 0.9245, 0.7188], ["Sc", 0.3683, 0.7012, 0.8816], ["Sc", 0.2606, 0.739, 0.8063], ["O", 0.4839, 0.9735, 0.6391], ["O", 0.5078, 0.5091, 0.6419], ["O", 0.7178, 0.4212, 0.8023], ["O", 0.8697, 0.2088, 0.9602], ["O", 0.2913, 0.4851, 0.8709], ["O", 0.8343, 0.4943, 0.6939], ["Sc", 0.389, 0.2129, 0.8814], ["Sc", 0.2722, 0.1163, 0.7165], ["Sc", 0.9496, 0.1088, 0.6654], ["O", 0.915, 0.6681, 0.9655], ["O", 0.187, 0.8768, 0.9591], ["O", 0.1855, 0.1208, 0.7907], ["Sc", 0.7207, 0.1144, 0.7227], ["Si", 0.5663, 0.6505, 0.9391], ["Sc", 0.8829, 0.1561, 0.8231], ["O", 0.515, 0.5103, 0.9597], ["O", 0.0326, 0.0069, 0.7444], ["O", 0.2319, 0.7194, 0.9063], ["O", 0.4474, 0.2916, 0.6931], ["Si", 0.0232, 0.0157, 0.7787], ["O", 0.937, 0.1134, 0.8636], ["O", 0.2846, 0.9769, 0.7428], ["O", 0.561, 0.0835, 0.751], ["Sc", 0.1133, 0.296, 0.7145], ["Si", 0.4052, 0.9543, 0.7578], ["O", 0.298, 0.6991, 0.9626], ["O", 0.9684, 0.8574, 0.7928], ["Sc", 0.1555, 0.9839, 0.6601], ["O", 0.1333, 0.8189, 0.6383], ["O", 0.9787, 0.8487, 0.8536], ["O", 0.4449, 0.2205, 0.7894], ["O", 0.2107, 0.1875, 0.9052], ["Sc", 0.108, 0.6768, 0.9436], ["O", 0.3337, 0.6848, 0.6381], ["Sc", 0.5002, 0.7437, 0.7215], ["Sc", 0.2476, 0.8261, 0.7061], ["Sc", 0.6787, 0.1817, 0.9408], ["Sc", 0.2795, 0.3999, 0.909], ["O", 0.0259, 0.0273, 0.637], ["O", 0.6643, 0.3046, 0.64], ["O", 0.2384, 0.13, 0.8502], ["O", 0.1897, 0.3558, 0.6385], ["O", 0.9192, 0.0622, 0.7911], ["O", 0.6074, 0.8167, 0.6394], ["Sc", 0.505, 0.165, 0.6659], ["Sc", 0.5102, 0.3315, 0.9391], ["O", 0.5944, 0.784, 0.96], ["Si", 0.0231, 0.3389, 0.9488], ["O", 0.7029, 0.6877, 0.9216], ["O", 0.5372, 0.0062, 0.9608], ["O", 0.1073, 0.3783, 0.7496], ["O", 0.9607, 0.4922, 0.8663], ["Sc", 0.3319, 0.0662, 0.8216], ["O", 0.7959, 0.3226, 0.7386], ["O", 0.6675, 0.1705, 0.6878], ["O", 0.0126, 0.3351, 0.6827], ["O", 0.3258, 0.28, 0.745], ["O", 0.4326, 0.63, 0.9197], ["O", 0.768, 0.1964, 0.9046], ["O", 0.1465, 0.6417, 0.6884], ["O", 0.446, 0.5775, 0.7495], ["Sc", 0.9324, 0.2929, 0.8783], ["O", 0.995, 0.4998, 0.6409], ["O", 0.2593, 0.684, 0.8466], ["O", 0.9665, 0.6481, 0.9132], ["O", 0.1504, 0.1483, 0.688], ["O", 0.8299, 0.8993, 0.6778], ["O", 0.4486, 0.8173, 0.6855], ["O", 0.8437, 0.1707, 0.6398], ["Sc", 0.0612, 0.0396, 0.874], ["O", 0.9132, 0.6396, 0.8196], ["Sc", 0.4886, 0.4565, 0.72], ["Sc", 0.6034, 0.1002, 0.8776], ["Sc", 0.9912, 0.6643, 0.6671], ["Si", 0.3283, 0.2607, 0.7794], ["O", 0.467, 0.1218, 0.853], ["Sc", 0.1747, 0.5067, 0.6649], ["Si", 0.4573, 0.5708, 0.7842], ["O", 0.0204, 0.4769, 0.9617], ["O", 0.069, 0.8361, 0.6927], ["O", 0.6178, 0.6225, 0.7913], ["O", 0.6689, 0.3347, 0.9613], ["O", 0.3495, 0.4029, 0.7955], ["O", 0.6533, 0.4499, 0.7412], ["Sc", 0.683, 0.701, 0.6617], ["Sc", 0.9874, 0.4321, 0.7658], ["O", 0.0342, 0.3429, 0.8344], ["Sc", 0.8899, 0.4355, 0.826], ["Sc", 0.3399, 0.3417, 0.6611], ["O", 0.3382, 0.1669, 0.6397], ["O", 0.9855, 0.9693, 0.9598], ["O", 0.7622, 0.212, 0.848], ["O", 0.2997, 0.4473, 0.6934]]}, "structure_after_r2scan": {"lattice_angstrom": [[9.567, 5.524, 0.0], [-9.567, 5.524, 0.0], [0.0, 0.0, 46.761]], "sites_fractional": [["Ga", 0.9993, 0.4994, 0.6012], ["Ga", 0.1638, 0.8299, 0.6001], ["Ga", 0.0028, 0.0014, 0.5987], ["Ga", 0.169, 0.3349, 0.5996], ["Ga", 0.3317, 0.6651, 0.5979], ["Ga", 0.3352, 0.1682, 0.5993], ["Ga", 0.5025, 0.5033, 0.601], ["Ga", 0.6616, 0.8337, 0.599], ["Ga", 0.499, 0.9997, 0.5992], ["Ga", 0.6676, 0.3322, 0.6014], ["Ga", 0.8361, 0.6677, 0.6021], ["Ga", 0.8341, 0.1663, 0.6007], ["N", 0.1643, 0.6645, 0.5862], ["N", 0.3317, 0.9988, 0.5866], ["N", 0.17, 0.1696, 0.5854], ["N", 0.3367, 0.5018, 0.5857], ["N", 0.4977, 0.8336, 0.585], ["N", 0.5031, 0.3359, 0.5869], ["N", 0.6697, 0.6698, 0.5874], ["N", 0.8318, 0.9985, 0.5869], ["N", 0.6669, 0.1651, 0.5865], ["N", 0.8333, 0.5003, 0.5874], ["N", 0.9988, 0.8322, 0.5861], ["N", 0.0006, 0.3341, 0.5867], ["Ga", 0.1657, 0.6661, 0.5445], ["Ga", 0.3329, 0.9997, 0.5447], ["Ga", 0.1675, 0.1676, 0.5442], ["Ga", 0.3341, 0.4999, 0.5444], ["Ga", 0.4998, 0.8336, 0.5438], ["Ga", 0.5009, 0.334, 0.545], ["Ga", 0.6675, 0.6669, 0.5451], ["Ga", 0.8331, 0.0001, 0.5447], ["Ga", 0.667, 0.1668, 0.5448], ["Ga", 0.8333, 0.5002, 0.5454], ["Ga", 0.9993, 0.8326, 0.5447], ["Ga", 0.0002, 0.3338, 0.5449], ["N", 0.0, 0.5, 0.5308], ["N", 0.1667, 0.8333, 0.5308], ["N", 0.0, 0.0, 0.5308], ["N", 0.1667, 0.3333, 0.5308], ["N", 0.3333, 0.6667, 0.5308], ["N", 0.3333, 0.1667, 0.5308], ["N", 0.5, 0.5, 0.5308], ["N", 0.6667, 0.8333, 0.5308], ["N", 0.5, 0.0, 0.5308], ["N", 0.6667, 0.3333, 0.5308], ["N", 0.8333, 0.6667, 0.5308], ["N", 0.8333, 0.1667, 0.5308], ["Ga", 0.0, 0.5, 0.4889], ["Ga", 0.1667, 0.8333, 0.4889], ["Ga", 0.0, 0.0, 0.4889], ["Ga", 0.1667, 0.3333, 0.4889], ["Ga", 0.3333, 0.6667, 0.4889], ["Ga", 0.3333, 0.1667, 0.4889], ["Ga", 0.5, 0.5, 0.4889], ["Ga", 0.6667, 0.8333, 0.4889], ["Ga", 0.5, 0.0, 0.4889], ["Ga", 0.6667, 0.3333, 0.4889], ["Ga", 0.8333, 0.6667, 0.4889], ["Ga", 0.8333, 0.1667, 0.4889], ["N", 0.1667, 0.6667, 0.4752], ["N", 0.3333, 1.0, 0.4752], ["N", 0.1667, 0.1667, 0.4752], ["N", 0.3333, 0.5, 0.4752], ["N", 0.5, 0.8333, 0.4752], ["N", 0.5, 0.3333, 0.4752], ["N", 0.6667, 0.6667, 0.4752], ["N", 0.8333, 1.0, 0.4752], ["N", 0.6667, 0.1667, 0.4752], ["N", 0.8333, 0.5, 0.4752], ["N", 0.0, 0.8333, 0.4752], ["N", 1.0, 0.3333, 0.4752], ["Ga", 0.1667, 0.6667, 0.4334], ["Ga", 0.3333, 1.0, 0.4334], ["Ga", 0.1667, 0.1667, 0.4334], ["Ga", 0.3333, 0.5, 0.4334], ["Ga", 0.5, 0.8333, 0.4334], ["Ga", 0.5, 0.3333, 0.4334], ["Ga", 0.6667, 0.6667, 0.4334], ["Ga", 0.8333, 1.0, 0.4334], ["Ga", 0.6667, 0.1667, 0.4334], ["Ga", 0.8333, 0.5, 0.4334], ["Ga", 0.0, 0.8333, 0.4334], ["Ga", 1.0, 0.3333, 0.4334], ["N", 0.0, 0.5, 0.4197], ["N", 0.1667, 0.8333, 0.4197], ["N", 0.0, 0.0, 0.4197], ["N", 0.1667, 0.3333, 0.4197], ["N", 0.3333, 0.6667, 0.4197], ["N", 0.3333, 0.1667, 0.4197], ["N", 0.5, 0.5, 0.4197], ["N", 0.6667, 0.8333, 0.4197], ["N", 0.5, 0.0, 0.4197], ["N", 0.6667, 0.3333, 0.4197], ["N", 0.8333, 0.6667, 0.4197], ["N", 0.8333, 0.1667, 0.4197], ["Ga", 0.0, 0.5, 0.3779], ["Ga", 0.1667, 0.8333, 0.3779], ["Ga", 0.0, 0.0, 0.3779], ["Ga", 0.1667, 0.3333, 0.3779], ["Ga", 0.3333, 0.6667, 0.3779], ["Ga", 0.3333, 0.1667, 0.3779], ["Ga", 0.5, 0.5, 0.3779], ["Ga", 0.6667, 0.8333, 0.3779], ["Ga", 0.5, 0.0, 0.3779], ["Ga", 0.6667, 0.3333, 0.3779], ["Ga", 0.8333, 0.6667, 0.3779], ["Ga", 0.8333, 0.1667, 0.3779], ["N", 0.1667, 0.6667, 0.3642], ["N", 0.3333, 1.0, 0.3642], ["N", 0.1667, 0.1667, 0.3642], ["N", 0.3333, 0.5, 0.3642], ["N", 0.5, 0.8333, 0.3642], ["N", 0.5, 0.3333, 0.3642], ["N", 0.6667, 0.6667, 0.3642], ["N", 0.8333, 1.0, 0.3642], ["N", 0.6667, 0.1667, 0.3642], ["N", 0.8333, 0.5, 0.3642], ["N", 0.0, 0.8333, 0.3642], ["N", 1.0, 0.3333, 0.3642], ["H", 0.3333, 1.0, 0.3424], ["H", 0.1667, 0.1667, 0.3424], ["H", 0.3333, 0.5, 0.3424], ["H", 0.5, 0.8333, 0.3424], ["H", 0.6667, 0.6667, 0.3424], ["H", 0.6667, 0.1667, 0.3424], ["H", 0.8333, 0.5, 0.3424], ["H", 0.0, 0.8333, 0.3424], ["H", 1.0, 0.3333, 0.3424], ["Ga", 0.9979, 0.496, 0.0013], ["Ga", 0.1668, 0.8412, 0.9984], ["Ga", 0.9938, 0.9937, 0.9992], ["Ga", 0.1694, 0.3318, 0.0009], ["Ga", 0.3254, 0.6689, 0.9997], ["Ga", 0.3348, 0.1686, 0.9999], ["Ga", 0.5021, 0.502, 0.0002], ["Ga", 0.6572, 0.8263, 0.9987], ["Ga", 0.5023, 0.9993, 0.9998], ["Ga", 0.6678, 0.3343, 0.0006], ["Ga", 0.8451, 0.6666, 0.0008], ["Ga", 0.8372, 0.1686, 0.0006], ["N", 0.1595, 0.6688, 0.0138], ["N", 0.3377, 0.003, 0.013], ["N", 0.1644, 0.1629, 0.0134], ["N", 0.3348, 0.5037, 0.0127], ["N", 0.4966, 0.831, 0.014], ["N", 0.5007, 0.3356, 0.0137], ["N", 0.6724, 0.6675, 0.0124], ["N", 0.8262, 0.9955, 0.012], ["N", 0.669, 0.1669, 0.0134], ["N", 0.8327, 0.4946, 0.0149], ["N", 0.0035, 0.8374, 0.0152], ["N", 0.0028, 0.3321, 0.0149], ["Ga", 0.1654, 0.6677, 0.0553], ["Ga", 0.3336, 0.9999, 0.055], ["Ga", 0.166, 0.1655, 0.0552], ["Ga", 0.3335, 0.5009, 0.0551], ["Ga", 0.4996, 0.8332, 0.0554], ["Ga", 0.5, 0.3335, 0.0555], ["Ga", 0.6681, 0.6673, 0.0549], ["Ga", 0.8323, 0.999, 0.0548], ["Ga", 0.6669, 0.1666, 0.0553], ["Ga", 0.8333, 0.4993, 0.056], ["Ga", 0.0013, 0.8342, 0.0558], ["Ga", 0.0004, 0.3334, 0.0561], ["N", 0.0, 0.5, 0.0692], ["N", 0.1667, 0.8333, 0.0692], ["N", 0.0, 0.0, 0.0692], ["N", 0.1667, 0.3333, 0.0692], ["N", 0.3333, 0.6667, 0.0692], ["N", 0.3333, 0.1667, 0.0692], ["N", 0.5, 0.5, 0.0692], ["N", 0.6667, 0.8333, 0.0692], ["N", 0.5, 0.0, 0.0692], ["N", 0.6667, 0.3333, 0.0692], ["N", 0.8333, 0.6667, 0.0692], ["N", 0.8333, 0.1667, 0.0692], ["Ga", 0.0, 0.5, 0.1111], ["Ga", 0.1667, 0.8333, 0.1111], ["Ga", 0.0, 0.0, 0.1111], ["Ga", 0.1667, 0.3333, 0.1111], ["Ga", 0.3333, 0.6667, 0.1111], ["Ga", 0.3333, 0.1667, 0.1111], ["Ga", 0.5, 0.5, 0.1111], ["Ga", 0.6667, 0.8333, 0.1111], ["Ga", 0.5, 0.0, 0.1111], ["Ga", 0.6667, 0.3333, 0.1111], ["Ga", 0.8333, 0.6667, 0.1111], ["Ga", 0.8333, 0.1667, 0.1111], ["N", 0.1667, 0.6667, 0.1248], ["N", 0.3333, 1.0, 0.1248], ["N", 0.1667, 0.1667, 0.1248], ["N", 0.3333, 0.5, 0.1248], ["N", 0.5, 0.8333, 0.1248], ["N", 0.5, 0.3333, 0.1248], ["N", 0.6667, 0.6667, 0.1248], ["N", 0.8333, 1.0, 0.1248], ["N", 0.6667, 0.1667, 0.1248], ["N", 0.8333, 0.5, 0.1248], ["N", 0.0, 0.8333, 0.1248], ["N", 1.0, 0.3333, 0.1248], ["Ga", 0.1667, 0.6667, 0.1666], ["Ga", 0.3333, 1.0, 0.1666], ["Ga", 0.1667, 0.1667, 0.1666], ["Ga", 0.3333, 0.5, 0.1666], ["Ga", 0.5, 0.8333, 0.1666], ["Ga", 0.5, 0.3333, 0.1666], ["Ga", 0.6667, 0.6667, 0.1666], ["Ga", 0.8333, 1.0, 0.1666], ["Ga", 0.6667, 0.1667, 0.1666], ["Ga", 0.8333, 0.5, 0.1666], ["Ga", 0.0, 0.8333, 0.1666], ["Ga", 1.0, 0.3333, 0.1666], ["N", 0.0, 0.5, 0.1803], ["N", 0.1667, 0.8333, 0.1803], ["N", 0.0, 0.0, 0.1803], ["N", 0.1667, 0.3333, 0.1803], ["N", 0.3333, 0.6667, 0.1803], ["N", 0.3333, 0.1667, 0.1803], ["N", 0.5, 0.5, 0.1803], ["N", 0.6667, 0.8333, 0.1803], ["N", 0.5, 0.0, 0.1803], ["N", 0.6667, 0.3333, 0.1803], ["N", 0.8333, 0.6667, 0.1803], ["N", 0.8333, 0.1667, 0.1803], ["Ga", 0.0, 0.5, 0.2222], ["Ga", 0.1667, 0.8333, 0.2222], ["Ga", 0.0, 0.0, 0.2222], ["Ga", 0.1667, 0.3333, 0.2222], ["Ga", 0.3333, 0.6667, 0.2222], ["Ga", 0.3333, 0.1667, 0.2222], ["Ga", 0.5, 0.5, 0.2222], ["Ga", 0.6667, 0.8333, 0.2222], ["Ga", 0.5, 0.0, 0.2222], ["Ga", 0.6667, 0.3333, 0.2222], ["Ga", 0.8333, 0.6667, 0.2222], ["Ga", 0.8333, 0.1667, 0.2222], ["N", 0.1667, 0.6667, 0.2359], ["N", 0.3333, 1.0, 0.2359], ["N", 0.1667, 0.1667, 0.2359], ["N", 0.3333, 0.5, 0.2359], ["N", 0.5, 0.8333, 0.2359], ["N", 0.5, 0.3333, 0.2359], ["N", 0.6667, 0.6667, 0.2359], ["N", 0.8333, 1.0, 0.2359], ["N", 0.6667, 0.1667, 0.2359], ["N", 0.8333, 0.5, 0.2359], ["N", 0.0, 0.8333, 0.2359], ["N", 1.0, 0.3333, 0.2359], ["H", 0.3333, 1.0, 0.2577], ["H", 0.1667, 0.1667, 0.2577], ["H", 0.3333, 0.5, 0.2577], ["H", 0.5, 0.8333, 0.2577], ["H", 0.6667, 0.6667, 0.2577], ["H", 0.6667, 0.1667, 0.2577], ["H", 0.8333, 0.5, 0.2577], ["H", 0.0, 0.8333, 0.2577], ["H", 1.0, 0.3333, 0.2577], ["O", 0.5171, 0.1765, 0.9104], ["Sc", 0.0528, 0.6666, 0.8777], ["Si", 0.474, 0.8245, 0.6507], ["O", 0.0947, 0.5355, 0.8004], ["Sc", 0.8902, 0.7632, 0.9321], ["O", 0.053, 0.3436, 0.9148], ["O", 0.9148, 0.5686, 0.753], ["O", 0.379, 0.6201, 0.8025], ["O", 0.6717, 0.8994, 0.7309], ["O", 0.8346, 0.6671, 0.6421], ["O", 0.1766, 0.8485, 0.8149], ["O", 0.4539, 0.3848, 0.9023], ["O", 0.1508, 0.3222, 0.9614], ["Sc", 0.6522, 0.2605, 0.7739], ["Sc", 0.2129, 0.4752, 0.8307], ["Si", 0.014, 0.7888, 0.8224], ["Sc", 0.8388, 0.3224, 0.6638], ["O", 0.0412, 0.9138, 0.9084], ["Sc", 0.7776, 0.585, 0.7857], ["Si", 0.8068, 0.4634, 0.7284], ["O", 0.4122, 0.9288, 0.7927], ["Sc", 0.1572, 0.0369, 0.9396], ["O", 0.8336, 0.2666, 0.7918], ["O", 0.3392, 0.1881, 0.9605], ["O", 0.339, 0.023, 0.6884], ["O", 0.6167, 0.6432, 0.7022], ["O", 0.503, 0.8864, 0.8942], ["Sc", 0.4427, 0.8235, 0.9371], ["O", 0.3803, 0.7968, 0.7418], ["O", 0.9094, 0.1066, 0.7116], ["Sc", 0.8426, 0.9033, 0.7174], ["Sc", 0.3574, 0.6889, 0.8815], ["Sc", 0.266, 0.7277, 0.8049], ["O", 0.4865, 0.9704, 0.6392], ["O", 0.5119, 0.5134, 0.6405], ["O", 0.7093, 0.4045, 0.8032], ["O", 0.8648, 0.204, 0.9602], ["O", 0.2775, 0.474, 0.871], ["O", 0.844, 0.4989, 0.6951], ["Sc", 0.3886, 0.2059, 0.8798], ["Sc", 0.2028, 0.042, 0.7198], ["Sc", 0.9526, 0.1023, 0.6657], ["O", 0.9093, 0.662, 0.9655], ["O", 0.1799, 0.8722, 0.9586], ["O", 0.1775, 0.1023, 0.7887], ["Sc", 0.7299, 0.1091, 0.7223], ["Si", 0.558, 0.6403, 0.9391], ["Sc", 0.8726, 0.1373, 0.8216], ["O", 0.5092, 0.5009, 0.9596], ["O", 0.0159, 0.9649, 0.7452], ["O", 0.2203, 0.7059, 0.9059], ["O", 0.4847, 0.3222, 0.6877], ["Si", 0.0127, 0.9953, 0.7792], ["O", 0.9301, 0.0891, 0.8613], ["O", 0.2864, 0.9549, 0.7445], ["O", 0.5666, 0.0758, 0.75], ["Sc", 0.1243, 0.2914, 0.7141], ["Si", 0.4158, 0.9431, 0.7582], ["O", 0.2933, 0.6963, 0.9625], ["O", 0.953, 0.845, 0.7967], ["Sc", 0.1729, 0.9947, 0.6592], ["O", 0.1405, 0.8209, 0.6391], ["O", 0.0082, 0.8241, 0.8555], ["O", 0.4382, 0.2007, 0.7864], ["O", 0.2075, 0.1769, 0.903], ["Sc", 0.1011, 0.6714, 0.943], ["O", 0.3369, 0.6827, 0.6379], ["Sc", 0.5022, 0.728, 0.7209], ["Sc", 0.2761, 0.828, 0.7047], ["Sc", 0.6749, 0.1747, 0.9398], ["Sc", 0.2731, 0.3886, 0.9082], ["O", 0.0334, 0.0268, 0.6369], ["O", 0.6731, 0.3051, 0.64], ["O", 0.2373, 0.1147, 0.8486], ["O", 0.1958, 0.3583, 0.6384], ["O", 0.9127, 0.0525, 0.788], ["O", 0.6112, 0.814, 0.6393], ["Sc", 0.5141, 0.1737, 0.6678], ["Sc", 0.5066, 0.3241, 0.9383], ["O", 0.5881, 0.7744, 0.96], ["Si", 0.0186, 0.332, 0.9486], ["O", 0.6931, 0.6763, 0.9212], ["O", 0.5351, 0.0005, 0.9604], ["O", 0.1095, 0.366, 0.7496], ["O", 0.9535, 0.4689, 0.8663], ["Sc", 0.3346, 0.0552, 0.8199], ["O", 0.8046, 0.3168, 0.7381], ["O", 0.6776, 0.1702, 0.688], ["O", 0.0185, 0.3322, 0.6832], ["O", 0.309, 0.2484, 0.7414], ["O", 0.4235, 0.6185, 0.92], ["O", 0.763, 0.1771, 0.904], ["O", 0.1537, 0.6455, 0.6882], ["O", 0.4473, 0.5644, 0.7492], ["Sc", 0.9278, 0.271, 0.8775], ["O", 0.0014, 0.5021, 0.6415], ["O", 0.2535, 0.6782, 0.846], ["O", 0.9581, 0.6419, 0.9129], ["O", 0.1539, 0.1431, 0.6878], ["O", 0.8302, 0.8903, 0.6764], ["O", 0.453, 0.8128, 0.6852], ["O", 0.8513, 0.1705, 0.6399], ["Sc", 0.061, 0.0248, 0.8729], ["O", 0.917, 0.6227, 0.8192], ["Sc", 0.4918, 0.4424, 0.719], ["Sc", 0.598, 0.0866, 0.8773], ["Sc", 0.0002, 0.6706, 0.6681], ["Si", 0.3203, 0.239, 0.776], ["O", 0.4657, 0.1118, 0.8522], ["Sc", 0.1782, 0.5042, 0.6648], ["Si", 0.4539, 0.5516, 0.7838], ["O", 0.0179, 0.4715, 0.9613], ["O", 0.0846, 0.851, 0.6948], ["O", 0.6144, 0.6076, 0.7919], ["O", 0.6629, 0.3258, 0.961], ["O", 0.3483, 0.382, 0.7922], ["O", 0.6553, 0.4341, 0.7424], ["Sc", 0.6845, 0.6918, 0.6611], ["Sc", 0.9897, 0.4186, 0.7661], ["O", 0.0248, 0.3207, 0.8339], ["Sc", 0.8783, 0.4126, 0.8261], ["Sc", 0.3508, 0.3456, 0.6605], ["O", 0.3458, 0.1685, 0.6394], ["O", 0.9789, 0.9645, 0.9605], ["O", 0.7568, 0.1953, 0.8475], ["O", 0.3087, 0.4472, 0.6934]]}, "definitions": "The barrier for holes is the channel's valence edge less the insulator's, and that for electrons is the insulator's conduction edge less the channel's. By our own rule, the glass's valence edge passes over one filled level for every 20 anions, which in oxides usually puts it 0.2 to 0.7 eV under the highest, and with nitrogen can put it further. Its conduction edge passes over up to as many empty levels that are spread over fewer than ten atoms.", "run_times": ["r²SCAN and HSE06 on the channel's crystal (4 atoms): 11 s on 16 vCPUs (Intel Xeon).", "melt, quench and vibrations of the glass with PET-MAD, 6 runs (104 atoms): 2,207 to 3,698 s each on 4 vCPUs (AMD EPYC).", "r²SCAN relaxation of the glass in the DFT code, 6 runs (104 atoms): 106 to 353 s each on 16 vCPUs (AMD EPYC, Intel Xeon).", "levels of the glass in the DFT code, once with HSE06 and twice with dielectric-dependent PBE0, 6 runs (104 atoms): 241 to 476 s each on 16 vCPUs (AMD EPYC, Intel Xeon).", "melt and quench of the insulator on the channel with PET-MAD, 10 runs (294 atoms): 1,360 to 2,120 s each on 16 vCPUs (AMD EPYC).", "r²SCAN relaxation of the stack in the DFT code, 10 runs (384 atoms): 360 to 620 s each on 16 vCPUs (AMD EPYC)."]}